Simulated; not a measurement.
{"property": "XPS core-level shifts at a defect", "host": "zinc-blende GaAs", "formula": "GaAs", "space_group": "F-43m", "defect": "Ag on a site of Ga", "symbol": "Ag_Ga(-2)", "charge": -2, "series": ["Core-level shifts of the host's atoms around a guest on a site of Ga in zinc-blende GaAs"], "method": "Every value is calculated by DFT, and not measured, in the plane-wave PAW program VASP 6.6.1. The cell has 216 sites, on a lattice from r²SCAN in our DFT code, with one mean-value k-point, a cutoff of 410 eV, a finer grid for the density than usual and the PAW files Ag, As_GW and Ga_GW. The Ga that gets a hole has Ga_d_GW instead, whose d shell is in the valence, both with the hole and without, but not in the relaxation or the table of atoms. The start is the lowest state of this charge in an earlier search of many sites, shapes and spins, in r²SCAN and HSE06. Its relaxation is in the meta-GGA r²SCAN, as a closed shell. That state's bonds, charges and core levels are used to choose at most three atoms, within 5.5 Å of the defect. On that structure, r²SCAN, the screened hybrid HSE06 and the GGA PBEsol give each one's binding energy as the difference of two total energies (ΔSCF), without and with a whole core hole. Its electron leaves the cell, the valence electrons relax, and the atoms and the other core electrons are held. The hole has no spin, and there is no spin–orbit coupling. Such an energy holds a constant of the PAW file, so only its shift is given, from a reference in the same supercell. Our own code aligns each cell with the perfect one by its far atoms' core levels, and takes out the potential of a charged defect's images, as Kumagai and Oba's point charges (Phys. Rev. B 89, 195205) in the crystal's calculated static permittivity. Bader charges are from critic2, with the smooth valence density summed in the whole density's basins, so they can differ from all-electron ones. The warm-ups start from neutral atoms' density, which in a charged cell draws a harmless warning from VASP's mixer (BRMIX).", "definitions": "A positive shift is to a higher binding energy. It's that between two peaks of one sample, with one Fermi level, in the limit of few defects. A defect that moves the Fermi level also moves all the peaks together, which isn't counted. A charged defect's own potential is counted, with no screening by free carriers or by a nearby defect of the other sign. The initial-state part is from the Kohn–Sham core level in the ground state, and the screening part is the rest, which is negative where the electrons screen the hole better than at the reference. The final state is the one that an SCF with a closed shell reached, and there are no satellites, widths or intensities. Few atoms lie beside a dilute defect, so a shift doesn't show that its peak could be seen. A small v is a vacancy.", "lab_check": "This method missed its lab check, whose mark was a mean miss of 25%. On 36 shifts of a host's atom with one or two known bonds changed, r²SCAN's mean miss was 0.63 eV, or 56% of the measured shifts' mean size (59% in HSE06 and 52% in PBEsol). Of the 34 that were measured at 0.3 eV or more, it gave 33 the right sign and 1 almost no shift, but it gave the smaller shift of Si–H in silicon the wrong sign. All are lines of O, C, Si, Ge or As, so no metal's line was checked, and none was measured at a lone defect in a bulk crystal. They are of the same bond at a surface, at an interface or in a film, where its strain, screening and charge differ. Our shift was too large in 13 of the 14 where our defect was charged (mostly O–H), and too small in 15 of the 22 where it was neutral. On 6 shifts between two forms of a guest, mostly in heavily doped or implanted samples, r²SCAN's mean miss was 2.55 eV (89%), with every sign right. Most of that miss is from two shifts in SiO₂ between forms of opposite charge, which it made about 2.5 times too large.", "known_error": "In our tests in r²SCAN, a cell about twice as large moved 35 shifts at 16 charged defects by a mean 0.02 eV (1.5% of their mean size) and at most 0.08, and 12 shifts at 6 neutral ones by a mean 0.04 eV (6%) and at most 0.15, at a deep defect in silicon. A cutoff of 600 eV with harder PAW files for the light elements moved 20 shifts by a mean 0.01 eV (0.7%). Like atoms' core levels in the perfect cells differ by up to 0.04 eV, and mostly by under 0.01, so a shift of under 0.1 eV means little. Searching 47 defects again, with three times the random moves, found a state that was over 0.1 eV lower at 5 of their 154 stable charges (3%), all in oxides.", "notes": ["Ag's own line isn't given, as this defect is the reference for Ag's other forms in this crystal.", "With one k-point, atoms that should be alike beside a deep defect in silicon can differ in their places and shifts, and the most shifted of them is the one given. This host's narrow gap probably gives it the same error.", "This PAW file for As freezes the shallow 3d shell that holds the hole, which can put its shifts off, above all beside O or F. "], "lines": [{"line": "As 3d", "atom": "As4", "which": "the As whose bonds the defect changes most, or one of several such, which is on or near a site of its own, 2.5 Å from the nearest part of the defect", "neighbours_in_r²SCAN": "3 Ga at 2.40 Å and 1 Ag at 2.51 Å", "Bader_charge_in_r²SCAN_e": -0.59, "against": "the line of As in the perfect crystal", "shift_eV": {"r²SCAN": -0.99, "HSE06": -1.02, "PBEsol": -0.9}, "agreement_between_methods": "The three methods agree on the sign. They span 0.12 eV, or 12% of their mean size.", "parts_in_r²SCAN_eV": {"initial_state": -1.0, "screening": 0.01}, "alignment_and_images_included_in_r²SCAN_eV": -0.33, "reference_sites_in_r²SCAN": [{"neighbours": "4 Ga at 2.45 Å", "Bader_charge_e": -0.67}]}, {"line": "Ga 2p", "atom": "Ga13", "which": "of the Ga at and around the defect, the one with the largest initial-state shift, which is on or near a site of its own, 4.0 Å from the nearest part of the defect", "neighbours_in_r²SCAN": "4 As at 2.40 to 2.47 Å", "Bader_charge_in_r²SCAN_e": 0.66, "against": "the line of Ga in the perfect crystal", "shift_eV": {"r²SCAN": -0.56, "HSE06": -0.57, "PBEsol": -0.53}, "agreement_between_methods": "The three methods agree on the sign. They span 0.04 eV, or 7% of their mean size.", "parts_in_r²SCAN_eV": {"initial_state": -0.55, "screening": -0.01}, "alignment_and_images_included_in_r²SCAN_eV": -0.32, "reference_sites_in_r²SCAN": [{"neighbours": "4 As at 2.45 Å", "Bader_charge_e": 0.67}]}], "structure_in_r²SCAN": {"shape": "One Ag lies on a 4-fold site of Ga, with 4 As at 2.51 Å.", "largest_force_eV_per_Å": 0.02, "triplet_above_the_closed_shell_at_this_structure_and_k_point_eV": 1.26, "nearest_and_most_shifted_atoms": {"columns": "atom, x, y and z (Å from the defect's middle), Bader charge (e), and initial-state shift (eV; As 3d and Ga 2p) from its own site in the perfect crystal, or for one of the defect's own atoms from its reference. The initial-state shifts of Ga are rough here, with the d shell frozen, which has moved them by up to 0.6 eV, or more than their size", "rows": ["Ag1 0.000 0.000 0.000 +0.04 –", "As2 -1.445 1.445 -1.450 -0.58 -0.97", "As3 1.451 1.450 1.444 -0.59 -1.00", "As4 -1.451 -1.449 1.446 -0.59 -1.00", "As5 1.449 -1.446 -1.452 -0.59 -1.00", "Ga6 -2.824 2.826 -0.052 +0.66 -0.58", "Ga7 -0.047 2.826 -2.830 +0.66 -0.58", "Ga8 -0.053 -2.829 2.827 +0.66 -0.58", "Ga9 -2.825 0.048 -2.831 +0.66 -0.58", "Ga10 2.832 0.053 2.826 +0.66 -0.58", "Ga11 2.830 -2.829 -0.056 +0.66 -0.58", "Ga12 0.059 2.830 2.830 +0.66 -0.58", "Ga13 -2.828 -0.055 2.831 +0.66 -0.58", "Ga14 -2.830 -2.834 0.053 +0.66 -0.58", "Ga15 0.058 -2.833 -2.831 +0.66 -0.58", "Ga16 2.837 2.830 0.053 +0.66 -0.58"]}, "primitive_cell_Å": ["2.8340 -2.8341 0.0000", "-2.8340 0.0000 -2.8340", "2.8340 2.8341 0.0000"], "supercell_matrix": [[3, 6, 3], [3, 0, 3], [3, 0, -3]], "nearest_image_Å": 17}, "run_times": ["r²SCAN relaxation in VASP, with core levels and a triplet's single point (216 atoms): 907 s on 16 vCPUs (Intel Xeon).", "r²SCAN relaxation of the perfect cell in VASP, with core levels (216 atoms): 655 s on 16 vCPUs (AMD EPYC).", "r²SCAN single point in VASP, and its Bader charges in critic2, 2 runs (216 atoms): 976 to 1,015 s each on 16 vCPUs (AMD EPYC, Intel Xeon).", "r²SCAN single points without a core hole and with each, in VASP, from a semilocal warm-up, 4 runs (216 atoms): 682 to 1,392 s each on 16 vCPUs (AMD EPYC).", "HSE06 single point without a core hole, in VASP, from a semilocal warm-up, 4 runs (216 atoms): 1,531 to 3,036 s each on 16 vCPUs (AMD EPYC).", "HSE06 single point with a core hole, in VASP, from a semilocal warm-up, 4 runs (216 atoms): 1,613 to 3,147 s each on 16 vCPUs (AMD EPYC, Intel Xeon).", "PBEsol single points without a core hole and with each, in VASP, from a semilocal warm-up, 4 runs (216 atoms): 397 to 630 s each on 16 vCPUs (AMD EPYC, Intel Xeon).", "PBEsol single point without a core hole, in VASP, from a semilocal warm-up (216 atoms): 140 s on 16 vCPUs (Intel Xeon)."]}